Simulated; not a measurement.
{"subject": "Segregation of B to the coincidence interface of Ru(0001) with Ti(0001)", "series": ["Guests at the coincidence interface of Ru(0001) with Ti(0001), in which the guest changes", "B at the interfaces of Ru (hcp), in which the other material or the faces that meet changes"], "method": "Plane-wave PAW r²SCAN, at a cutoff of 450 eV, with no spin–orbit coupling, zero-point energy or entropy. The periodic cell has 148 sites and one guest for every 1.01 nm² of the interface, 10.8 Å from its images. Its size is fixed, and its second interface, whose atoms are held, is 12.8 Å away across the Ru. The learned potential PET-MAD proposed forms at the interface from 72 starts. r²SCAN relaxed 6 of those forms, mostly the likeliest to be lowest. The perfect crystal, in a cell of 96 sites, was searched likewise. The starts had the guest both on sites and in holes, and an atom that it replaces goes to the perfect crystal. A guest beside a vacancy wasn't tried, and a large one may lie lower there. Nor was it tried on the sites of the Ti or inside that, where it may lie lower. Relaxations ran to 0.015 eV/Å, looser than the program's default, on 4 k-points with a Gaussian smearing of 0.25 eV. Each energy is a single point on 25 k-points, at a smearing of 0.15 eV, with a search for lower electronic states, extrapolated to no smearing. In those the program solves a few k-points and interpolates to the rest, which isn't its default, and the search's trials take a coarser mesh. The other cells' meshes are about as dense. The other methods are such single points on r²SCAN's lowest structures, scaled to their own volume of Ru: PBEsol (360 eV, lengths × 0.9954) and RPBE (360 eV, lengths × 1.0116). Neighbours are an element's atoms up to 1.25 times as far as its nearest. A Bader charge is left out where the program warned that the basins are ill-defined. A segregation energy is a form's energy less that of the guest's lowest form in the perfect crystal, so a negative one means that the interface binds it. Whether the guest would dissolve or precipitate isn't tested.", "known_errors": "In our tests on 6 cases at interfaces, twice the area moved the lowest segregation energy by 0.04 eV on average (8% of the mean size, and at most 0.11 eV), and the change in the work of separation by 0.07 eV on average (8% of the mean size, and at most 0.18 eV). Harder searches on other potentials found a form over 0.05 eV lower, in the bulk or at the interface, in none of 20 random cases, and on the faces in 4 of 20. None of those tests had a compound wire or SiO2. ", "lab_check": "Too few measurements could be compared to pass or fail our segregation energies at interfaces. Against the only one, a loosely measured enthalpy at Al's interface with Al₂O₃, r²SCAN bound the guest too weakly, by 57% of the measured size.", "clean_interface": {"method": "r²SCAN", "surface_cells_of_wire_and_partner": [16, 13], "angle_between_their_shortest_lattice_vectors_deg": 13.9, "wire_strain_percent": 0, "partner_principal_strains_percent": [2.2, 2.2], "wire_thickness_A": 12.8, "partner_thickness_A": 9.0, "wire_atoms_in_a_full_layer": 16, "wire_atoms_added_at_the_interface": 0, "wires_outer_layers": [{"atoms": 16, "spacing_from_the_partners_first_layer_A": 2.14}], "pairs_across_the_interface": {"Ru-Ti": {"shortest_A": 2.32, "within_3.67_A": {"pairs_per_nm2": 53.3, "mean_A": 2.91}}}, "work_of_separation_J_m2": 5.01, "work_of_parting_one_layer_within_the_wire_J_m2": 4.37, "found_by": "learned potentials' searches over translations and the number of the wire's atoms, with the lowest forms relaxed in r²SCAN. The orientation and termination were chosen, and the interface was kept sharp."}, "in_the_perfect_crystal": [{"form": "interstitial", "r²SCAN": {"nearest_site_of_the_clean_cell_A": 1.89, "guest_to_neighbours_A": {"Ru": [2.02, 2.02, 2.02, 2.02, 2.02, 2.02]}, "guest_Voronoi_volume_A3": 8.2, "largest_move_of_the_host_A": 0.13, "guest_Bader_charge_e": -0.12}}, {"form": "in place of Ru", "r²SCAN": {"site_without_the_guest": {"neighbours": "12 Ru at a mean 2.67 Å", "Voronoi_volume_A3": 13.5}, "guest_off_that_site_A": 0.63, "guest_to_neighbours_A": {"Ru": [2.19, 2.19, 2.45, 2.46, 2.48, 2.48]}, "guest_Voronoi_volume_A3": 12.8, "largest_move_of_the_host_A": 0.06, "guest_Bader_charge_e": -0.16, "above_the_lowest_eV": 1.07}}], "at_the_interface": [{"form": "interstitial, 0.2 Å from the plane, towards the Ti", "such_places_per_nm2": 0.99, "r²SCAN": {"nearest_site_of_the_clean_cell_A": 2.02, "guest_to_neighbours_A": {"Ru": [2.1, 2.1, 2.1], "Ti": [2.23, 2.23, 2.24]}, "guest_Voronoi_volume_A3": 10.9, "largest_move_of_the_host_A": 0.22, "segregation_energy_eV": -1.6}}, {"form": "interstitial, 0.4 Å from the plane, towards the Ti", "such_places_per_nm2": 2.96, "r²SCAN": {"nearest_site_of_the_clean_cell_A": 1.42, "guest_to_neighbours_A": {"Ru": [2.11, 2.18, 2.23], "Ti": [2.19, 2.24, 2.44, 2.48, 2.7]}, "guest_Voronoi_volume_A3": 10.4, "largest_move_of_the_host_A": 0.81, "segregation_energy_eV": -1.43}}, {"form": "interstitial, 0.4 Å from the plane, towards the Ti", "such_places_per_nm2": 2.96, "r²SCAN": {"nearest_site_of_the_clean_cell_A": 1.23, "guest_to_neighbours_A": {"Ru": [2.16, 2.19, 2.2], "Ti": [2.21, 2.22, 2.44, 2.49, 2.68]}, "guest_Voronoi_volume_A3": 10.6, "largest_move_of_the_host_A": 1.06, "segregation_energy_eV": -1.17}}, {"form": "interstitial, 0.3 Å from the plane, towards the Ti", "such_places_per_nm2": 2.96, "r²SCAN": {"nearest_site_of_the_clean_cell_A": 1.78, "guest_to_neighbours_A": {"Ru": [2.06, 2.09, 2.16], "Ti": [2.16, 2.21, 2.35, 2.67]}, "guest_Voronoi_volume_A3": 10.3, "largest_move_of_the_host_A": 0.46, "segregation_energy_eV": -1.15}}, {"form": "interstitial, 0.5 Å from the plane, towards the Ti", "such_places_per_nm2": 2.96, "r²SCAN": {"nearest_site_of_the_clean_cell_A": 1.58, "guest_to_neighbours_A": {"Ru": [2.12, 2.19, 2.23], "Ti": [2.14, 2.21, 2.32, 2.63]}, "guest_Voronoi_volume_A3": 10.3, "largest_move_of_the_host_A": 0.65, "segregation_energy_eV": -1.0}}, {"form": "in place of Ru, 1.7 Å from the plane (the roomiest site)", "such_places_per_nm2": 2.96, "r²SCAN": {"site_without_the_guest": {"neighbours": "1 Ti at a mean 2.32 Å and 9 Ru at a mean 2.68 Å", "Voronoi_volume_A3": 14.0}, "guest_off_that_site_A": 0.66, "guest_to_neighbours_A": {"Ru": [2.1, 2.19, 2.28, 2.33, 2.37, 2.49], "Ti": [2.3]}, "guest_Voronoi_volume_A3": 11.1, "largest_move_of_the_host_A": 0.66, "guest_Bader_charge_e": -0.4, "segregation_energy_eV": -0.88}}], "lowest_form": {"segregation_energy_eV": {"r²SCAN": -1.6, "PBEsol": -1.71, "RPBE": -1.41}, "agreement": "The methods agree on the sign. In r²SCAN, PBEsol and RPBE the interface binds the guest. They span 0.30 eV, or 18% of the largest."}, "cohesion": {"method": "The cell is parted between its two materials by 13 Å of vacuum, with a dipole correction, and relaxed. The change in the work of separation is the guest's energy on the faces less that in its lowest form at the interface (Rice and Wang's measure), so a positive one strengthens it and a negative one embrittles it. This is ideal brittle parting, with no plasticity, and it matters only as far as the guest gathers there. r²SCAN relaxed 3 of the potential's forms on the faces. The two materials stay joined at the cell's second interface.", "lab_check": "This sort missed its lab check, of the sign of a guest's effect on adhesion. With the guest in the lowest form that counted on either face, r²SCAN (in some cases r²SCAN+rVV10) had the right sign in 12 of 13 cases where it lowers a measured adhesion, and in 6 of 11 where it raises one (3 of 11 before we found values on oxides' faces unsound, and stopped counting them). With the guest kept on the wire's face those were 9 of 13 and 9 of 11. Most of the measurements are loose, and a bare face can be far more reactive than a real one.", "doubts": ["Some of these results are doubtful; see the notes after them."], "with_the_guest_on_the_face_of_the_wire": {"form": "added, 1.2 Å beyond the outermost plane of the face of Ru", "r²SCAN": {"guest_to_neighbours_A": {"Ru": [2.01, 2.01, 2.01]}, "largest_move_of_the_host_A": 0.12, "guest_Bader_charge_e": 0.02, "change_in_work_function_eV": 0.13, "segregation_energy_eV": -1.26}, "change_in_work_of_separation_eV_per_guest": {"r²SCAN": 0.34, "PBEsol": 0.52, "RPBE": 0.39}, "at_this_coverage": {"r²SCAN": {"J_m2": 0.05, "percent_of_the_clean_work": 1.1}}, "agreement": "The methods agree on the sign. In r²SCAN, PBEsol and RPBE it raises the work of this parting, which isn't the easiest. They span 0.18 eV, or 35% of the largest."}, "with_the_guest_on_the_face_of_the_other_material": {"form": "added, 0.8 Å beneath the outermost plane of the face of Ti", "r²SCAN": {"guest_to_neighbours_A": {"Ti": [2.12, 2.13, 2.16, 2.22, 2.32, 2.32]}, "guest_Voronoi_volume_A3": 10.9, "largest_move_of_the_host_A": 0.41, "change_in_work_function_eV": -0.03, "segregation_energy_eV": -1.41}, "change_in_work_of_separation_eV_per_guest": {"r²SCAN": 0.18, "PBEsol": 0.33, "RPBE": 0.29}, "at_this_coverage": {"r²SCAN": {"J_m2": 0.03, "percent_of_the_clean_work": 0.6}}, "agreement": "The methods agree on the sign. In r²SCAN, PBEsol and RPBE it raises the work of separation of the interface. They span 0.15 eV, or 45% of the largest."}, "notes_on_the_results": {"doubts": ["In r²SCAN, PBEsol and RPBE, on the faces, the cell without the guest is magnetic, and the guest can change its moments.", "The clean Ru parts more easily within itself, so this isn't where the joint would break, and its own atoms may also gain by staying on the other face."]}}, "structure": {"about": "The lowest form at the interface, relaxed in r²SCAN, in Å, from the guest outwards. The interface is normal to z.", "cell": [[10.817, 0.0, 0.0], [-5.408, 9.368, 0.0], [-5.408, 3.123, 21.861]], "atoms": "B 0.00 0.00 0.00; Ru -0.06 -1.58 -1.38; Ru -1.34 0.84 -1.38; Ru 1.40 0.74 -1.38; Ti 0.62 -1.94 0.91; Ti 1.36 1.52 0.91; Ti -2.00 0.44 0.91; Ti 0.00 0.00 2.94; Ru -2.77 -1.50 -1.30; Ru 0.09 3.15 -1.30; Ru 2.69 -1.65 -1.30; Ti 3.29 -0.85 0.86; Ti -2.39 -2.42 0.87; Ru 0.00 0.00 -3.51; Ti -0.91 3.28 0.87; Ru -4.01 0.84 -1.26; Ru 1.28 -3.89 -1.26; Ru 2.73 3.06 -1.25; Ru -1.41 -3.88 -1.28; Ru -2.65 3.16 -1.28; Ru 4.07 0.72 -1.28; Ti 2.94 0.71 3.16; Ti -0.86 -2.90 3.16; Ti -2.09 2.20 3.16; Ru 1.33 -2.35 -3.47; Ru 1.37 2.33 -3.47; Ru -2.70 0.02 -3.47; Ru -1.39 -2.34 -3.48; Ru 2.73 -0.03 -3.48; Ru -1.34 2.38 -3.48; Ti 2.14 -2.21 3.18; Ti -2.99 -0.75 3.18; Ti 0.84 2.97 3.18; Ti -3.82 2.65 0.84; Ti 2.62 -3.93 0.84; Ti -4.72 -0.29 0.84; Ti 2.10 4.24 0.84; Ti 0.42 -1.65 5.38; Ti 1.21 1.20 5.38; Ti -1.65 0.46 5.38; Ru 5.40 -1.59 -1.29; Ru 4.09 -3.90 -1.29; Ru -0.02 -4.68 -3.44; Ru 1.36 0.78 -5.59; Ru -0.01 -1.57 -5.59; Ru -1.36 0.79 -5.59; Ru -4.04 2.36 -3.44; Ru 4.06 2.32 -3.44; Ru 4.05 -2.34 -3.45; Ti -4.97 1.44 3.13; Ti 4.95 -1.44 3.18; Ti -3.73 -3.57 3.18; Ti -1.23 5.02 3.18; Ti 5.41 -3.12 0.91; Ru -5.41 3.12 -1.33; Ru 2.69 -4.67 -3.44; Ru 2.71 -1.57 -5.59; Ru -2.72 -1.56 -5.59; Ru 0.01 3.13 -5.59; Ru 5.43 0.00 -3.44; Ti 3.30 -0.93 5.45; Ti -2.47 -2.39 5.45; Ti -0.85 3.33 5.45; Ti -4.17 4.35 3.13; Ru 1.35 -3.91 -5.56; Ru -4.06 0.79 -5.56; Ru 2.71 3.12 -5.56; Ru -1.36 -3.91 -5.56; Ru 4.07 0.78 -5.56; Ru -2.70 3.13 -5.56; Ti -6.63 1.98 0.84; Ti -3.75 2.63 5.46; Ti 2.50 -3.86 5.46; Ti -4.60 -0.24 5.46; Ti 2.09 4.11 5.46; Ti -5.80 4.74 0.84; Ti 0.00 0.00 7.67; Ru 0.00 0.00 -7.73; Ru 6.74 -3.88 -1.29; Ru 5.41 -1.56 -5.57; Ru 4.06 -3.90 -5.56; Ru 6.76 -2.34 -3.45; Ru 5.41 -4.68 -3.45; Ru 1.36 -2.34 -7.72; Ru 1.34 2.35 -7.72; Ru -2.71 -0.01 -7.72; Ru -1.35 -2.34 -7.73; Ru 2.70 0.00 -7.73; Ru -1.35 2.34 -7.73; Ti 2.83 0.78 7.75; Ti -0.75 -2.84 7.75; Ti -2.09 2.07 7.75; Ti 5.41 -3.12 5.48; Ti 2.07 -2.27 7.73; Ti 0.93 2.94 7.73; Ti -3.01 -0.66 7.73; Ru -5.41 3.12 -5.57; Ti -7.09 3.59 3.14; Ti -6.67 1.93 5.46; Ru 0.01 -4.67 -7.70; Ru 4.04 2.34 -7.70; Ru -4.05 2.33 -7.70; Ru 4.06 -2.34 -7.72; Ti 4.82 -1.39 7.73; Ti -3.62 -3.48 7.73; Ti -1.21 4.87 7.73; Ti -5.82 4.81 5.46; Ti -5.06 1.47 7.74; Ru 5.40 0.00 -7.72; Ru 2.71 -4.68 -7.72; Ru 6.76 -3.90 -5.56; Ti -4.15 4.25 7.74; Ru 1.34 0.80 -9.84; Ru 0.02 -1.56 -9.84; Ru -1.36 0.77 -9.84; Ru 1.32 0.77 9.86; Ru 0.00 -1.53 9.86; Ru -1.33 0.76 9.86; Ru 8.11 -4.70 -3.44; Ru 2.71 -1.54 -9.85; Ru -0.03 3.12 -9.84; Ru -2.69 -1.58 -9.85; Ru 2.73 -1.49 9.88; Ru -0.07 3.12 9.88; Ru -2.66 -1.62 9.88; Ru 5.41 -4.68 -7.72; Ru 6.76 -2.34 -7.72; Ru 1.37 -3.89 -9.81; Ru 2.68 3.14 -9.81; Ru -4.06 0.76 -9.81; Ru -1.33 -3.90 -9.81; Ru 4.04 0.80 -9.81; Ru -2.72 3.10 -9.81; Ru -3.99 0.78 9.86; Ru -2.72 3.20 9.85; Ti -7.02 3.65 7.74; Ru 5.40 -1.56 -9.84; Ru 4.05 -3.90 -9.84; Ru -5.31 -1.59 9.94; Ru -1.38 5.57 9.94; Ru -5.41 3.12 -9.79; Ru -5.41 3.12 9.89; Ru -6.69 0.76 9.85; Ru -4.09 5.52 9.86; Ru 8.11 -4.68 -7.72; Ru 6.76 -3.90 -9.84; Ru -6.82 5.42 9.85; Ru -8.15 3.07 9.86; Ru -9.54 5.39 9.94"}, "run_times": ["relaxations with the learned potential PET-MAD, which propose the guest's sites, 4 runs (96 to 148 atoms): 93 to 321 s each on 16 vCPUs (AMD EPYC, Intel Xeon).", "r²SCAN relaxation, 16 runs (96 to 149 atoms): 79 to 1,180 s each on 8 vCPUs (AMD EPYC, AMD EPYC 9755, Intel Xeon).", "r²SCAN single point, with a search for lower electronic states, in the DFT code, 3 runs (96 to 97 atoms): 659 to 976 s each on 8 vCPUs (AMD EPYC).", "PBEsol stresses of the perfect crystal, for its lattice, in the DFT code (2 atoms): 13 s on 16 vCPUs (AMD EPYC).", "PBEsol single point, with a search for lower electronic states, in the DFT code, 2 runs (96 to 97 atoms): 295 to 452 s each on 8 vCPUs (AMD EPYC).", "RPBE stresses of the perfect crystal, for its lattice, in the DFT code (2 atoms): 13 s on 16 vCPUs (AMD EPYC).", "RPBE single point, with a search for lower electronic states, in the DFT code, 2 runs (96 to 97 atoms): 255 to 383 s each on 8 vCPUs (AMD EPYC).", "r²SCAN single point, with a search for lower electronic states, in the DFT code, 7 runs (148 to 149 atoms): 1,346 to 3,458 s each on 16 vCPUs (AMD EPYC, Intel Xeon).", "PBEsol single point, with a search for lower electronic states, in the DFT code, 2 runs (148 to 149 atoms): 884 to 2,086 s each on 16 vCPUs (Intel Xeon).", "RPBE single point, with a search for lower electronic states, in the DFT code, 2 runs (148 to 149 atoms): 1,911 to 2,495 s each on 16 vCPUs (Intel Xeon).", "r²SCAN relaxation (148 atoms): 23 s on one H200.", "r²SCAN relaxation, in which at least one calculation stopped for want of memory: 2,863 s on 16 vCPUs (AMD EPYC).", "r²SCAN relaxation, 2 runs (148 to 149 atoms): 41 to 74 s each on one H100.", "r²SCAN relaxation, 2 runs (149 atoms): 777 to 2,620 s each on 16 vCPUs (Intel Xeon).", "r²SCAN single point, with a search for lower electronic states, in the DFT code (148 atoms): 45 s on one H200.", "r²SCAN single point, with a search for lower electronic states, in the DFT code, 2 runs (149 atoms): 53 to 71 s each on one H100.", "PBEsol single point, with a search for lower electronic states, in the DFT code, 2 runs (149 atoms): 40 to 53 s each on one H100.", "PBEsol single point, with a search for lower electronic states, in the DFT code (148 atoms): 1,338 s on 32 vCPUs (Intel Xeon).", "RPBE single point, with a search for lower electronic states, in the DFT code, 2 runs (149 atoms): 43 to 45 s each on one H100.", "RPBE single point, with a search for lower electronic states, in the DFT code (148 atoms): 886 s on 32 vCPUs (Intel Xeon)."]}